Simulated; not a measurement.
{"formula": "La2EuGe2S8", "space_group": "Cc", "property": "Mössbauer parameters", "of": {"nucleus": "151Eu"}, "method": {"name": "r²SCAN+rVV10", "program": "dft", "known_error": "In our tests its isomer shifts missed 26 measured ones by 1.3 mm/s on average, of a range of 14."}, "notes": ["The parameters are for atoms at rest. Velocities are for the γ ray of 21.54 keV. The coupling is eQVzz, for the ground level's tabulated quadrupole moment Q of +903 mb (Stone, IAEA, INDC(NDS)-0833, 2021).", "The isomer shift is against EuF₃, from the density at the nucleus by a straight line that is fitted to the measured shifts of 26 sites. It spreads the shifts of Eu(II) about half as widely again as they are measured. For Eu(III) it has held only in oxides and a fluoride. Beside Cl and Br, r²SCAN left that ion partly divalent, and its shift 4 mm/s too low. We haven't compared this nucleus's calculated couplings with measured ones.", "Spin–orbit coupling is left out, which can move the gradients at and beside Eu. In our tests it moved some heavy elements' by next to nothing, and Bi's in Bi₂Se₃ by over half.", "The gradients are those of the magnetic state, whose order, uneven filling of the orbitals or slight distortion can give a site a gradient or an asymmetry that the structure's symmetry forbids.", "The remaining notes are on the crystal's structure and ground state.", "r²SCAN can make the volume of a compound of divalent Eu 5% too small.", "r²SCAN puts europium's filled 4f states too high, so the real gap may be much wider than r²SCAN's.", "r²SCAN+rVV10 can choose the wrong magnetic order, or give one to a crystal that really has none."], "caution": "The crystal's structure or ground state is in some doubt; see the notes after the results.", "structure": {"cell": {"a": 15.579, "b": 9.071, "c": 10.372, "beta": 119.22}, "sites": [["La", "4a", 0, 0.0629, 0], ["La", "4a", 0.1571, 0.4059, 0.5036], ["Eu", "4a", 0.335, 0.082, 0.0092], ["Ge", "4a", 0.0896, 0.2566, 0.7736], ["Ge", "4a", 0.4101, 0.255, 0.7343], ["S", "4a", 0.0604, 0.153, 0.3129], ["S", "4a", 0.0856, 0.4869, 0.7011], ["S", "4a", 0.1686, 0.1206, 0.6873], ["S", "4a", 0.1672, 0.2528, 0.0195], ["S", "4a", 0.3299, 0.2562, 0.4882], ["S", "4a", 0.3282, 0.4001, 0.8071], ["S", "4a", 0.4265, 0.0335, 0.8267], ["S", "4a", 0.4411, 0.3349, 0.1888]], "relaxed_in": "r²SCAN+rVV10", "starting_structure": "a guess, made by putting other elements into another crystal's structure, and relaxing or resizing it with learned potentials"}, "values": {"sites": {"Eu": {"isomer_shift_mm_per_s": -12.8, "quadrupole_coupling_mm_per_s": -13.87, "Vzz_1e21_V_per_m2": -11.0, "asymmetry": 0.47, "Vzz_axis": "at 38° to its shortest bond (to S)"}}}, "ground_state": {"method": "r²SCAN+rVV10", "program": "dft", "energy_above_hull_meV_per_atom": 0, "magnetic_order": "ferromagnetic", "kind_of_order_is_decided_in_this_method": false}, "notes_on_the_results": {"notes": ["No hyperfine field is given, since in our tests at Eu and Gd its contact part was 3 to 8 times the whole measured field.", "The remaining notes are on the crystal's structure and ground state.", "The magnetic order is undecided, since the lowest states are too close to rank with confidence."]}, "run_times": {"this_property": ["r²SCAN+rVV10 single point with electric field gradients (26 atoms, 4×4×4 k-mesh, spin-polarised): 4.6 min on 16 vCPUs (Intel Xeon)."]}}